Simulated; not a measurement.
{"material": "amorphous Si₀.₉Al₀.₁O₁.₉₅ on monolayer WS₂", "family": "amorphous insulators on monolayer channels", "design": {"channel": "WS2", "host": "Si", "guest": "Al", "share": 0.1, "nitrogen": 0}, "what": "one cell of amorphous Si₀.₉Al₀.₁O₁.₉₅", "formula": "Al4O78Si36", "method": "Quenched from the melt with the learned potential PET-MAD, which also gave the vibrations, and relaxed with its cell in r²SCAN (our DFT code). The gap with vibrations is from one snapshot, so its difference from the gap at rest is noisy. A gap is at Γ. It passes over one filled level for every 20 anions, and up to as many empty ones that are spread over fewer than ten atoms. The optical permittivity is from r²SCAN in VASP.", "check_against_measurements": {"summary": "This method failed its check, against 20 barriers for holes by photoemission on MoS₂ and WS₂ of one or more layers. A change of insulator was 1.31 eV off (root mean square), where 0.5 was allowed and predicting no change gives 1.28. The values were 1.0 eV off, and the worst, one each of TiO₂ and ZnO, 2.5 eV. Three changes of channel on silica were 0.95 eV off, against 0.57. Six conduction edges by internal photoemission were from 0.4 eV too low to 1.4 eV too high. These figures are from before hydrogen was tethered to the anions in the melt. The channel's gap, which the barrier for electrons subtracts, is unchecked, as are the density, the permittivity and the bonds.", "properties": {}}, "caveats": ["By our own rule, a cell is partly crystallised if its cations' strongest Bragg peak is over half a perfect crystal's. Glassy ones have 0.15 to 0.4 of it, and some lie between.", "The hybrid's gaps of these glasses can miss those of real films by about 2 eV either way. Silica's is 9.9 eV against a measured 8.9 (Afanas'ev and Stesmans, 2000)."], "quench_ps": 13.8, "partly_crystallised": false, "density_g_cm3": 2.298, "optical_permittivity_zz": 2.185, "gap_ev": {"r2scan": 6.006, "hse06": 7.135, "dielectric_dependent_pbe0": 10.07, "dielectric_dependent_pbe0_with_vibrations": 9.767}, "cations": {"Al": {"anions_around": 4.0, "median_bond_angstrom": 1.748}, "Si": {"anions_around": 4.0, "median_bond_angstrom": 1.62}}, "largest_force_left_ev_angstrom": 0.052, "structure_from_learned_potential": {"lattice_angstrom": [[11.957, 0.0, 0.0], [0.0, 11.957, 0.0], [0.0, 0.0, 11.957]], "sites_fractional": [["O", 0.1273, 0.0274, 0.2136], ["O", 0.1054, 0.4128, 0.6279], ["O", 0.6567, 0.8107, 0.387], ["O", 0.3169, 0.4472, 0.9001], ["Si", 0.3641, 0.0036, 0.702], ["Si", 0.7379, 0.2265, 0.3594], ["Si", 0.7366, 0.7896, 0.4953], ["Si", 0.9444, 0.6488, 0.4032], ["O", 0.2039, 0.5924, 0.0269], ["O", 0.0954, 0.9335, 0.6007], ["O", 0.2612, 0.0595, 0.3874], ["Si", 0.6064, 0.0659, 0.7596], ["O", 0.4449, 0.1792, 0.424], ["O", 0.9747, 0.6819, 0.8837], ["Si", 0.9781, 0.4477, 0.6578], ["Si", 0.0373, 0.0518, 0.5674], ["Si", 0.5255, 0.7108, 0.5992], ["O", 0.9721, 0.5785, 0.6923], ["O", 0.2053, 0.6863, 0.3343], ["Si", 0.0106, 0.2919, 0.0384], ["O", 0.7423, 0.0362, 0.076], ["Si", 0.8484, 0.378, 0.8634], ["O", 0.4983, 0.9938, 0.7224], ["Si", 0.4098, 0.3931, 0.9922], ["O", 0.3504, 0.1231, 0.1962], ["O", 0.4179, 0.5167, 0.0531], ["Si", 0.1049, 0.51, 0.071], ["O", 0.5214, 0.3611, 0.9283], ["O", 0.6122, 0.7531, 0.1184], ["O", 0.2139, 0.2856, 0.2468], ["O", 0.4502, 0.4007, 0.4754], ["O", 0.1251, 0.8819, 0.3687], ["O", 0.0502, 0.0736, 0.4323], ["Si", 0.1003, 0.3575, 0.2534], ["O", 0.4759, 0.5876, 0.5804], ["O", 0.0362, 0.952, 0.0271], ["O", 0.1082, 0.7596, 0.7344], ["O", 0.4302, 0.3261, 0.2671], ["O", 0.7243, 0.3321, 0.8395], ["Si", 0.3373, 0.2554, 0.1963], ["Si", 0.0554, 0.6434, 0.7792], ["Si", 0.4873, 0.3039, 0.3886], ["O", 0.1516, 0.5525, 0.8073], ["Si", 0.7628, 0.9839, 0.9541], ["O", 0.4723, 0.7965, 0.5074], ["O", 0.3812, 0.7432, 0.0822], ["O", 0.7611, 0.8512, 0.9738], ["O", 0.0475, 0.3704, 0.3774], ["Si", 0.4884, 0.7768, 0.1624], ["O", 0.7589, 0.195, 0.2287], ["Si", 0.3247, 0.5746, 0.9699], ["Si", 0.6208, 0.2728, 0.903], ["Si", 0.6879, 0.7435, 0.0047], ["O", 0.1072, 0.1495, 0.6359], ["O", 0.8946, 0.3149, 0.9739], ["O", 0.101, 0.3901, 0.0024], ["O", 0.6618, 0.2275, 0.023], ["O", 0.6612, 0.718, 0.5842], ["Si", 0.1918, 0.6466, 0.4642], ["Al", 0.4598, 0.037, 0.2337], ["O", 0.2193, 0.7485, 0.5488], ["Si", 0.3833, 0.4913, 0.552], ["O", 0.9054, 0.4241, 0.5481], ["Si", 0.5219, 0.8337, 0.3874], ["O", 0.9882, 0.7227, 0.2978], ["O", 0.8368, 0.3137, 0.3812], ["O", 0.6914, 0.0843, 0.6556], ["O", 0.8497, 0.7207, 0.468], ["O", 0.2783, 0.5455, 0.4819], ["Si", 0.0078, 0.0518, 0.9398], ["O", 0.2012, 0.2859, 0.7646], ["O", 0.4863, 0.9561, 0.3509], ["O", 0.0454, 0.1674, 0.0029], ["Si", 0.475, 0.7476, 0.8536], ["Si", 0.3677, 0.8729, 0.0298], ["O", 0.9817, 0.5642, 0.062], ["O", 0.5696, 0.184, 0.8152], ["Al", 0.1777, 0.1405, 0.7773], ["O", 0.3513, 0.3001, 0.0671], ["O", 0.3086, 0.0843, 0.7923], ["O", 0.4933, 0.7547, 0.7225], ["O", 0.3318, 0.4401, 0.6642], ["O", 0.0819, 0.0494, 0.8308], ["Si", 0.8969, 0.606, 0.965], ["Si", 0.1133, 0.7737, 0.2886], ["Si", 0.1375, 0.9368, 0.1123], ["Al", 0.2318, 0.4341, 0.7707], ["Si", 0.682, 0.1446, 0.1296], ["Si", 0.1782, 0.8341, 0.6457], ["O", 0.7497, 0.1196, 0.4445], ["O", 0.9299, 0.3649, 0.7559], ["O", 0.5942, 0.7146, 0.9099], ["O", 0.4567, 0.9157, 0.1315], ["Si", 0.7772, 0.0473, 0.5569], ["O", 0.8433, 0.5087, 0.8896], ["O", 0.1362, 0.8107, 0.1614], ["Si", 0.9212, 0.4093, 0.4153], ["O", 0.8779, 0.0363, 0.9069], ["O", 0.3513, 0.0578, 0.5797], ["O", 0.7859, 0.6544, 0.0251], ["O", 0.6215, 0.2935, 0.3796], ["O", 0.0569, 0.6207, 0.4774], ["Al", 0.1716, 0.285, 0.6133], ["O", 0.0046, 0.3004, 0.1736], ["O", 0.7666, 0.9129, 0.5413], ["O", 0.4271, 0.8654, 0.9092], ["O", 0.127, 0.4812, 0.2014], ["Si", 0.1409, 0.0147, 0.3494], ["O", 0.2915, 0.8869, 0.6991], ["O", 0.8937, 0.5308, 0.3602], ["Si", 0.327, 0.1382, 0.4765], ["O", 0.2544, 0.941, 0.0394], ["O", 0.5694, 0.1126, 0.1884], ["O", 0.2593, 0.2499, 0.507], ["O", 0.9065, 0.0663, 0.5962], ["O", 0.4727, 0.7481, 0.2904], ["O", 0.3746, 0.6585, 0.878], ["O", 0.6678, 0.0013, 0.8608]]}, "structure_after_r2scan": {"lattice_angstrom": [[11.781, -0.03, 0.129], [-0.03, 12.019, -0.165], [0.129, -0.165, 12.082]], "sites_fractional": [["O", 0.125, 0.0234, 0.2201], ["O", 0.1022, 0.4072, 0.6177], ["O", 0.6589, 0.8108, 0.387], ["O", 0.3197, 0.4454, 0.9001], ["Si", 0.3659, 0.0062, 0.6975], ["Si", 0.7393, 0.2218, 0.3545], ["Si", 0.7376, 0.7949, 0.4943], ["Si", 0.9432, 0.6475, 0.4025], ["O", 0.2041, 0.5936, 0.0274], ["O", 0.0866, 0.9313, 0.6045], ["O", 0.2638, 0.0459, 0.3904], ["Si", 0.6089, 0.0609, 0.7594], ["O", 0.4426, 0.1759, 0.4099], ["O", 0.979, 0.6771, 0.8862], ["Si", 0.976, 0.4443, 0.6552], ["Si", 0.035, 0.0508, 0.5716], ["Si", 0.5241, 0.7154, 0.5971], ["O", 0.9732, 0.5744, 0.6935], ["O", 0.2085, 0.6881, 0.3318], ["Si", 0.0115, 0.2942, 0.042], ["O", 0.7145, 0.0295, 0.0661], ["Si", 0.8523, 0.3724, 0.8638], ["O", 0.4993, 0.9885, 0.7235], ["Si", 0.4076, 0.3905, 0.9938], ["O", 0.3433, 0.1227, 0.1972], ["O", 0.4163, 0.5143, 0.0551], ["Si", 0.1051, 0.5118, 0.0745], ["O", 0.5221, 0.3565, 0.9315], ["O", 0.6147, 0.7619, 0.115], ["O", 0.2063, 0.2871, 0.2437], ["O", 0.4493, 0.399, 0.4694], ["O", 0.1152, 0.8777, 0.3692], ["O", 0.051, 0.0715, 0.4387], ["Si", 0.0957, 0.3645, 0.2532], ["O", 0.4785, 0.5915, 0.5703], ["O", 0.0374, 0.9533, 0.0307], ["O", 0.1082, 0.7571, 0.7325], ["O", 0.4259, 0.3261, 0.2631], ["O", 0.7265, 0.3253, 0.8428], ["Si", 0.3315, 0.2543, 0.1936], ["Si", 0.0582, 0.6405, 0.7782], ["Si", 0.4852, 0.3022, 0.3801], ["O", 0.1567, 0.5523, 0.8032], ["Si", 0.7621, 0.981, 0.949], ["O", 0.4721, 0.8014, 0.5087], ["O", 0.3834, 0.7463, 0.0851], ["O", 0.7694, 0.8497, 0.9677], ["O", 0.0453, 0.3777, 0.378], ["Si", 0.4901, 0.7834, 0.1648], ["O", 0.7642, 0.1813, 0.2262], ["Si", 0.3274, 0.573, 0.972], ["Si", 0.6234, 0.2679, 0.9104], ["Si", 0.6913, 0.746, 0.0014], ["O", 0.1079, 0.1466, 0.6403], ["O", 0.9008, 0.307, 0.9678], ["O", 0.1034, 0.3912, 0.0057], ["O", 0.665, 0.2322, 0.0307], ["O", 0.6616, 0.7262, 0.5842], ["Si", 0.193, 0.6489, 0.4598], ["Al", 0.4553, 0.0438, 0.2437], ["O", 0.2179, 0.7525, 0.5442], ["Si", 0.3845, 0.4942, 0.5457], ["O", 0.897, 0.423, 0.55], ["Si", 0.5229, 0.8368, 0.3887], ["O", 0.9881, 0.7119, 0.2935], ["O", 0.8365, 0.3118, 0.3775], ["O", 0.6844, 0.0924, 0.6509], ["O", 0.853, 0.727, 0.4683], ["O", 0.2791, 0.5483, 0.4789], ["Si", 0.0119, 0.056, 0.9506], ["O", 0.2022, 0.2905, 0.7604], ["O", 0.4906, 0.9584, 0.3523], ["O", 0.0516, 0.1681, 0.0194], ["Si", 0.4778, 0.7469, 0.8541], ["Si", 0.3713, 0.8742, 0.0345], ["O", 0.9811, 0.566, 0.066], ["O", 0.5719, 0.1716, 0.8305], ["Al", 0.1785, 0.1457, 0.778], ["O", 0.3465, 0.2977, 0.0658], ["O", 0.3117, 0.092, 0.7859], ["O", 0.4887, 0.752, 0.7228], ["O", 0.3355, 0.445, 0.659], ["O", 0.0843, 0.0579, 0.8393], ["Si", 0.8997, 0.6035, 0.9678], ["Si", 0.1121, 0.7696, 0.2865], ["Si", 0.1365, 0.9349, 0.1161], ["Al", 0.2399, 0.4355, 0.7697], ["Si", 0.6765, 0.1436, 0.1299], ["Si", 0.1742, 0.8349, 0.6442], ["O", 0.75, 0.1208, 0.4424], ["O", 0.9308, 0.3616, 0.7526], ["O", 0.5989, 0.7155, 0.9063], ["O", 0.4566, 0.9203, 0.1371], ["Si", 0.7744, 0.0532, 0.5544], ["O", 0.8482, 0.5016, 0.8964], ["O", 0.1346, 0.8094, 0.1617], ["Si", 0.9156, 0.4106, 0.4179], ["O", 0.8794, 0.0447, 0.9217], ["O", 0.3647, 0.059, 0.5761], ["O", 0.7857, 0.655, 0.0242], ["O", 0.6213, 0.2901, 0.3706], ["O", 0.0565, 0.6207, 0.4737], ["Al", 0.1703, 0.2819, 0.6124], ["O", 0.9952, 0.3135, 0.1746], ["O", 0.7662, 0.9196, 0.5379], ["O", 0.4307, 0.8644, 0.9134], ["O", 0.1281, 0.4859, 0.2029], ["Si", 0.1388, 0.0085, 0.3529], ["O", 0.2874, 0.8933, 0.6945], ["O", 0.8847, 0.5301, 0.3668], ["Si", 0.3294, 0.1319, 0.4743], ["O", 0.2556, 0.9401, 0.0433], ["O", 0.562, 0.1244, 0.1951], ["O", 0.2586, 0.2417, 0.5062], ["O", 0.9027, 0.0738, 0.5988], ["O", 0.4736, 0.7523, 0.2904], ["O", 0.3793, 0.6554, 0.8824], ["O", 0.6821, 0.9896, 0.8433]]}, "run_times": ["r²SCAN and HSE06 on the channel in our DFT code, 2 runs (3 to 12 atoms): 22 to 28 s each on 16 vCPUs (AMD EPYC, Intel Xeon).", "melt, quench and vibrations of the glass with PET-MAD, 6 runs (118 atoms): 2,426 to 2,746 s each on 4 vCPUs (AMD EPYC).", "r²SCAN relaxation of the glass in our DFT code, 6 runs (118 atoms): 82 to 181 s each on 16 vCPUs (AMD EPYC, Intel Xeon).", "levels of the glass in our DFT code, once with HSE06 and twice with dielectric-dependent PBE0, 6 runs (118 atoms): 219 to 574 s each on 16 vCPUs (AMD EPYC, Intel Xeon).", "melt and quench of the film with PET-MAD, 16 runs (139 atoms): 1,039 to 2,662 s each on 4 vCPUs (AMD EPYC, Intel Xeon).", "relaxation of the sheet on the film with PET-MAD and D3, 16 runs (175 atoms): 372 to 1,192 s each on 4 vCPUs (AMD EPYC).", "r²SCAN+rVV10 relaxation of the stack in our DFT code, 16 runs (175 atoms): 63 to 124 s each on 16 vCPUs (AMD EPYC, Intel Xeon)."]}